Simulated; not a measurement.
{"formula": "Ti6NiTe2", "space_group": "P-62m", "property": "plasma frequency and Fermi velocity", "method": {"name": "r²SCAN", "program": "The DFT code and BoltzTraP2 26.3.1", "known_error": "In our tests on 28 metals, its plasma frequencies missed the measured ones by 13% in the median and were mostly too high, most of all in the magnets Fe and FeSn, at 1.7 and 2.6 times the measured."}, "notes": ["BoltzTraP2 interpolated the bands from 294 irreducible k-points. The sums over the Fermi surface are at 300 K, without spin–orbit coupling. The plasma frequency is Drude's, unscreened. All electrons are taken to have one mean free path λ, which isn't calculated. Correlations that make electrons heavier are left out."], "caution": "Some of these results are doubtful; see the notes after them.", "values": {"plasma_frequency_eV": 2.47, "rms_fermi_velocity_1e5_m_per_s": 2.37, "resistivity_times_mean_free_path_1e-16_ohm_m2": 20.4, "lowest_plasma_frequency_eV": 0.92, "highest_plasma_frequency_eV": 4.07, "resistivity_times_mean_free_path_along_best_axis_1e-16_ohm_m2": 7.56, "resistivity_times_mean_free_path_along_worst_axis_1e-16_ohm_m2": 136}, "structure": {"cell": {"a": 7.157, "c": 3.521}, "sites": [["Ti", "3f", 0.3985, 0, 0], ["Ti", "3g", 0.7646, 0, 0.5], ["Ni", "1a", 0, 0, 0], ["Te", "2d", "1/3", "2/3", 0.5]], "relaxed_in": "r²SCAN", "starting_structure": "a calculated one from the Open Quantum Materials Database"}, "ground_state": {"method": "r²SCAN", "program": "dft", "energy_above_hull_meV_per_atom": 0, "magnetic_order": "none"}, "notes_on_the_results": {"notes": ["The plasma frequency is 0.92 eV in the ab plane and 4.07 along c, with a root mean square of 2.47. On their own k-mesh, these sums have 0.72 states per eV and atom at the Fermi level.", "The resistivity times λ is 136 × 10⁻¹⁶ Ω m² in the ab plane and 7.56 along c, with a harmonic mean of 20.4.", "Its free electrons move almost only along one direction. Such a metal often opens a gap by a Peierls distortion, which needs a larger cell or less symmetry than the relaxation allows."]}, "run_times": {"this_property": ["r²SCAN single point with band energies, 2 runs (9 atoms, 396 k-points): 19 s (bands at 56 k-points) and 24 s (bands at 120 k-points) on 4 vCPUs (AMD EPYC).", "r²SCAN single point with band energies, 3 runs (9 atoms, 396 k-points): from 15 s (bands at 294 k-points) to 21 s (bands at 320 k-points) on 16 vCPUs (AMD EPYC), summing to 52 s.", "BoltzTraP2, band interpolation and Boltzmann transport, 3 runs (9 atoms, 11 bands): from 5 s (56 irreducible k-points) to 5 s (294 irreducible k-points) on 4 vCPUs (AMD EPYC), summing to 15 s.", "Together these used 18 vCPU-minutes."]}}